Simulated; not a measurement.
{"formula": "Ni2Cu", "space_group": "Immm", "property": "magnetic ground state among collinear orders", "method": {"name": "r²SCAN", "program": "dft", "known_error": "On metals of V to Ni other than oxides and halides in our tests, it told rightly whether a magnet has a net moment or is an antiferromagnet in 82 of 96, made strong magnets' net moments 14% too large on average, and gave moments to 13 of 22 that have no magnetic order. Its competing phases and elements may have used any of our builds. Put on one zero, their energies agreed within 0.13 meV per atom in nine of ten, but about one magnetic run in fifty ended in another state."}, "notes": ["The moments are spins alone, and a site's is that within a sphere whose radius is about 0.4 of its atom's shortest bond.", "Moments that are too large can reverse the polarisation's sign, as they do in iron.", "In our tests r²SCAN made most magnetic metals' net moments too large, a few by over half. A weak moment can be several times too large, and even a large one may not be real."], "caution": "Some of these results are doubtful; see the notes after them.", "values": {"magnetic_order": "ferromagnetic", "kind_of_order_is_decided_in_this_method": true, "net_moment_μB_per_formula_unit": 1.25, "magnetisation_T": 0.45, "site_moments_μB": {"Ni": 0.67}, "spin_polarisation_at_fermi_level_percent": -74, "list_of_orders": [{"order": "parallel spins", "energy_meV_per_magnetic_atom": 0}, {"order": "spins opposed in none of the Ni–Ni pairs at 2.46 Å, none at 2.48 Å and all at 2.51 Å", "energy_meV_per_magnetic_atom": 27}, {"order": "spins opposed in 1/4 of the Ni–Ni pairs at 2.46 Å, half at 2.48 Å and none at 2.51 Å", "energy_meV_per_magnetic_atom": 29}, {"order": "spins opposed in half of the Ni–Ni pairs at 2.46 Å, none at 2.48 Å and none at 2.51 Å", "energy_meV_per_magnetic_atom": 35}, {"order": "spins opposed in all of the Ni–Ni pairs at 2.46 Å, none at 2.48 Å and none at 2.51 Å (0.3 μB on Ni)", "energy_meV_per_magnetic_atom": 54}]}, "structure": {"cell": {"a": 2.484, "b": 3.497, "c": 7.458}, "sites": [["Ni", "4i", 0, 0, 0.3312], ["Cu", "2a", 0, 0, 0]], "relaxed_in": "r²SCAN", "starting_structure": "a calculated one from the Alexandria database"}, "ground_state": {"method": "r²SCAN", "program": "dft", "energy_above_hull_meV_per_atom": 60}, "notes_on_the_results": {"notes": ["By their coarse meshes of k-points, the list's energies can be several meV off.", "The polarisation is averaged over about 0.1 eV, and is negative since it favours the minority spin.", "Another structure of this formula, one from Alexandria in space group P-3m1, lies 23 meV per atom below the crystal.", "This is the lowest state found from 12 collinear starts. The list's distances and energies, per Ni, are from rougher runs with fewer k-points, on the structure relaxed from parallel spins. With the two compared states relaxed and with the full k-points, the best other state lies 24 meV per Ni higher. The list leaves out further states, from +44 up."]}}